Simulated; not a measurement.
{"formula": "Mg5Ga2Bi", "space_group": "I4/mcm", "property": "orbital make-up of the electronic states", "method": {"name": "r²SCAN, with Löwdin's projections of the states", "program": "our DFT code", "known_error": "In our tests on 61 crystals, our DFT code and VASP agreed within 0.05 eV on a centre and 1 point on a share nine times in ten, but another choice of orbitals often changes a share by 10 to 60% of itself, and typically moves a centre by 0.1 eV, or by 0.3 for an early metal's d and 0.7 for a metal's p."}, "notes": ["Our DFT code projects the states on free atoms' orbitals, made orthogonal by Löwdin's method, and our own script averages over energy, so counts and shares are approximate.", "A shell's centre is the mean energy of the middle 80% of its filled states, over all its element's atoms, and its marks are the means around their 10% and 90% points. Its count includes its share of the bonds, so a formally empty shell has one too.", "Energies are from the Fermi level, and states are counted down to −17 eV. A shell may have gaps between its marks, so its centre is a mean and needn't be a level. Weight in a distant band can pull a mark far out, and the centre too.", "Densities of states are of both spins, and are converged to about 5%, except beside narrow peaks and in dips. Those at the Fermi level are averaged over about 0.1 eV, so beside a steep edge they take in its tail.", "The rest of the states lies in shells that aren't named, such as most elements' outer s, or in no orbital, as between the atoms. Most metals' empty p shells aren't projected on, so their neighbours' counts and shares take in part of that weight.", "These states are calculated without spin–orbit coupling, which would split Bi 6p."], "structure": {"cell": {"a": 7.083, "c": 14.273}, "sites": [["Mg", "4c", 0, 0, 0], ["Mg", "16l", 0.169, 0.669, 0.1326], ["Ga", "8h", 0.3701, 0.8701, 0], ["Bi", "4a", 0, 0, 0.25]], "relaxed_in": "r²SCAN", "starting_structure": "a calculated one from the Alexandria database"}, "values": {"filled_shells": {"Ga 4s": {"electrons_per_atom": 1.6, "centre_eV": -6.43, "lower_mark_eV": -8.9, "upper_mark_eV": -2.1}, "Ga 4p": {"electrons_per_atom": 3.5, "centre_eV": -2.66, "lower_mark_eV": -6.1, "upper_mark_eV": -0.5}, "Bi 6s": {"electrons_per_atom": 1.9, "centre_eV": -11.54, "lower_mark_eV": -11.8, "upper_mark_eV": -8.0}, "Bi 6p": {"electrons_per_atom": 4.6, "centre_eV": -3.13, "lower_mark_eV": -4.9, "upper_mark_eV": -1.2}}, "states_at_the_fermi_level_per_eV_per_atom": 0.41, "mean_states_per_eV_per_atom_in_ranges_from_the_fermi_level": {"−1.5 to 0 eV": 0.35, "−0.3 to 0 eV": 0.41, "0 to 0.3 eV": 0.41, "0 to 1.5 eV": 0.34}, "shares_at_the_fermi_level_percent": {"Ga 4p": 46, "Bi 6p": 14, "Ga 4s": 3, "Bi 6s": 1, "the rest": 35}, "states_at_the_fermi_level_per_eV_per_atom_of_its_element": {"Ga 4s": 0.054, "Ga 4p": 0.77, "Bi 6s": 0.029, "Bi 6p": 0.48}}, "ground_state": {"method": "r²SCAN", "program": "our DFT code", "energy_above_hull_meV_per_atom": 75, "magnetic_order": "none"}, "notes_on_the_results": {"notes": ["Within 1.5 eV of the Fermi level the density of states, per eV and atom and averaged over about 0.1 eV, is highest (0.44) at +0.10 eV. Within 1.5 eV of the Fermi level it is lowest (0.21) at +1.05 eV."]}, "run_times": {"this_property": ["Our DFT code, r²SCAN single point with density of states (16 atoms, 6×6×6 k-mesh, 11×11×11 k-mesh for the density of states): 33 s on 16 vCPUs (AMD EPYC)."]}}